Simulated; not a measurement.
{"formula": "Na3Li3Al2F12", "space_group": "Ia-3d", "property": "band gap under pressure", "method": {"name": "r²SCAN, from cells of slightly less and more volume with the shape and atoms relaxed, at 0 K", "program": "dft", "known_error": "In our tests of r²SCAN on nine mostly stiff crystals without moments, the gap's dE/d ln V was on average 1.0 eV from the measured one and its dE/dP 7 meV per GPa, though a soft crystal's error per GPa can be many times that."}, "notes": ["The remaining notes are on the crystal's structure and ground state.", "The gap of a halide in r²SCAN is typically 25 to 35% too narrow, by our tests."], "structure": {"cell": {"a": 12.044}, "sites": [["Na", "24c", 0.125, 0, 0.25], ["Li", "24d", 0.375, 0, 0.25], ["Al", "16a", 0, 0, 0], ["F", "96h", 0.0297, 0.0451, 0.6404]], "relaxed_in": "r²SCAN", "starting_structure": "a measured one from the Crystallography Open Database"}, "values": {"gap_slope_with_pressure_meV_per_GPa": 104, "gap_slope_with_log_volume_eV": -5.48, "least_direct_gap_slope_with_log_volume_eV": -5.84, "hydrostatic_bulk_modulus_GPa": 52.9}, "ground_state": {"method": "r²SCAN", "program": "dft", "energy_above_hull_meV_per_atom": 0, "band_gap_eV": 8.3, "magnetic_order": "none"}, "notes_on_the_results": {"notes": ["With 2% less and more volume (steps of 0.02 in ln V), and the shape and atoms relaxed, the pressure changes by +1.12 and −1.00 GPa, which is a bulk modulus of 52.9 GPa.", "The r²SCAN gap changes by +110 meV when squeezed and by −109 meV when stretched, so dE/d ln V is −5.48 eV and dE/dP is 103.5 meV per GPa.", "The least direct gap changes by +118 meV when squeezed and by −115 meV when stretched, so its dE/d ln V is −5.84 eV and its dE/dP is 110.4 meV per GPa."]}, "run_times": {"this_property": ["r²SCAN relaxation in a fixed cell, 3 runs (80 atoms, 4×4×4 k-mesh): from 17 s (1 step) to 55 s (4 steps) on 16 vCPUs (AMD EPYC), summing to 1.9 min.", "r²SCAN single point with band energies, 3 runs (80 atoms, 3×3×3 k-mesh, bands at 16 k-points): 17 to 20 s each on 16 vCPUs (AMD EPYC), summing to 56 s.", "Together these used 45 vCPU-minutes."]}}